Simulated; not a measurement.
{"formula": "Ag2GaAlSe4", "space_group": "I-4", "property": "surface energy and band edges", "of": {"face": "(1 0 1)", "terminations": ["Se, with Ga at 0.47 Å beneath it as cut", "Ag, with Se at 0.67 Å, Ag at 1.31 Å, Se at 2.14 Å and Al at 2.62 Å beneath it as cut"]}, "method": {"name": "r²SCAN+rVV10 on a slab, with HSE06 for the band edges that are marked so", "program": "dft", "known_error": "In our tests on ten faces, ionisation energies were on average 0.4 eV off in HSE06 and 0.8 in r²SCAN, and up to 1.1 and 1.7 too low (MgO), and seven faces' affinities 0.3 and 0.4 eV off on average, and up to 0.9 and 1.2; the surface energy is untested."}, "notes": ["The cut breaks 8.1 Ag–Se (2.64 Å) and 2.7 Ga–Se (2.41 Å) bonds per nm², for the two new faces together.", "The slab's two sides differ, so its energy and stress are their means, and any pair of numbers is in the order of the terminations.", "The slab is bare and stoichiometric. A learned potential (PET-OMat) chose its cut and starting positions, from which r²SCAN+rVV10 relaxed it, with its middle held. A reconstruction may have been missed.", "The remaining notes are on the crystal's structure and ground state.", "r²SCAN+rVV10 puts Cu's and Ag's filled d levels too high, so such a compound's gap is typically 0.6 to 1.1 eV too narrow, and can close."], "caution": "Some of these results are doubtful; see the notes after them.", "values": {"mean_surface_energy_J_per_m2": 0.49, "ionisation_energy_eV": [5.87, 5.66], "electron_affinity_eV": [4.58, 4.36], "ionisation_energy_hse06_eV": [6.24, 6.0], "electron_affinity_hse06_eV": [4.36, 4.11], "mean_tensile_surface_stress_averaged_over_directions_N_per_m": 0.2, "outer_atoms_move_out_from_slab_middle_A": [{"Se": -0.09}, {"Ag": -0.91}]}, "structure": {"cell": {"a": 5.985, "c": 10.886}, "sites": [["Ag", "2a", 0, 0, 0], ["Ag", "2c", 0, 0.5, 0.25], ["Ga", "2b", 0, 0, 0.5], ["Al", "2d", 0, 0.5, 0.75], ["Se", "8g", 0.2163, 0.2509, 0.6259]], "relaxed_in": "r²SCAN+rVV10", "starting_structure": "a calculated one from the Open Quantum Materials Database", "slab": {"atoms": 32, "thickness_A": 21.0, "surface_cell": {"a": 5.98, "b": 6.89, "gamma": 115.7}}}, "ground_state": {"method": "r²SCAN+rVV10", "program": "dft", "energy_above_hull_meV_per_atom": 1, "magnetic_order": "none"}, "notes_on_the_results": {"notes": ["Relaxing forms new Ag–Ag bonds of 2.85 Å.", "It moves Ag atoms by up to 1.1 Å, so the values are of a face that has rearranged, and may no longer end as it was cut.", "Another cut of this face gives 0.54 J/m², as the mean of its two sides."]}, "run_times": {"this_property": ["The learned potential PET-OMat, first guess at the structure, which DFT may not use (8 atoms): 8 s on 4 vCPUs (AMD EPYC).", "The learned potential PET-OMat, screening and relaxations of candidate slabs, 3 runs (at most 128 atoms): from 72 s (1 face) to 8.1 min (14 faces) on 16 vCPUs, summing to 11 min.", "r²SCAN+rVV10 single point, 17 runs: from 7 s (16 atoms, 48 k-points) to 13 min (144 atoms, 20 k-points, cell with vacuum) on 16 vCPUs (AMD EPYC), summing to 25 min.", "r²SCAN+rVV10 single point, 6 runs: from 11 s (8 atoms, 54 k-points) to 32 s (24 atoms, 6 k-points, cell with vacuum) on 4 vCPUs (AMD EPYC), summing to 2.1 min.", "r²SCAN+rVV10 relaxation in a fixed cell, 8 runs (cell with vacuum): from 18 s (24 atoms, 9 k-points, 4 steps) to 83 s (72 atoms, 3 k-points, 8 steps) on 16 vCPUs (AMD EPYC), summing to 5.6 min.", "r²SCAN+rVV10 single point with band energies, 4 runs (cell with vacuum): from 58 s (32 atoms, 12 k-points, bands at 29 k-points) to 3.7 min (72 atoms, 8 k-points, bands at 22 k-points) on 16 vCPUs (AMD EPYC), summing to 7.1 min.", "r²SCAN+rVV10 single point with band energies, 2 runs (8 atoms, bands at 1 k-point): 7 s (32 k-points) and 9 s (75 k-points) on 4 vCPUs (AMD EPYC).", "HSE06 single point with band energies (8 atoms, 75 k-points, bands at 2 k-points): 35 s on 16 vCPUs (AMD EPYC).", "HSE06 single point, 4 runs (cell with vacuum): from 4.5 min (24 atoms, 4 k-points) to 19 min (48 atoms, 3 k-points) on 16 vCPUs (AMD EPYC), summing to 38 min.", "Together these used 23 vCPU-hours.", "These runs were for 5 cuts of its faces together."]}}